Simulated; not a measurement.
{"formula": "CeCu2Sn2", "space_group": "P4/nmm", "property": "Mössbauer parameters", "of": {"nucleus": "119Sn"}, "method": {"name": "r²SCAN", "program": "dft", "known_error": "These runs use the DFT code's usual PAW data, as the ground state did."}, "notes": ["The parameters are for atoms at rest. Velocities are for the γ ray of 23.87 keV. The splitting has the sign of eQVzz, for the excited level's tabulated quadrupole moment Q of −132 mb (Stone, IAEA, INDC(NDS)-0833, 2021). A site's number counts its element's sites in the structure's order.", "The hyperfine field rests on the calculated magnetic order, leaves out its orbital and dipolar parts, and isn't given as a value. At Sb in Pd₂MnSb it was 15% too large (Phys. Rev. C 13, OSTI 7362589).", "The isomer shift is against CaSnO₃ or SnO₂, from the density at the nucleus by a straight line that is fitted to the measured shifts of 27 sites. How well it ranks similar crystals hasn't been tested.", "Spin–orbit coupling is left out, which can move the gradients at and beside Ce and Sn. In our tests it moved some heavy elements' by next to nothing, and Bi's in Bi₂Se₃ by over half.", "The gradients are those of the magnetic state, whose order, uneven filling of the orbitals or slight distortion can give a site a gradient or an asymmetry that the structure's symmetry forbids.", "The remaining notes are on the crystal's structure and ground state.", "r²SCAN leaves the 4f electron of trivalent Ce at the Fermi level, which can make an insulator a metal. A partly filled 4f shell has several states in r²SCAN, and a calculation can end in one that is up to 0.1 eV per atom above the lowest.", "r²SCAN can give a metal moments that are too large, or that the real one lacks, and can choose the wrong order."], "caution": "The crystal's structure or ground state is in some doubt; see the notes after the results.", "values": {"sites": {"Sn1": {"isomer_shift_mm_per_s": 1.91, "quadrupole_splitting_mm_per_s": 1.56, "Vzz_1e21_V_per_m2": -18.9, "asymmetry": 0.0, "Vzz_axis": "along c", "contact_hyperfine_field_T": null}, "Sn2": {"isomer_shift_mm_per_s": 1.68, "quadrupole_splitting_mm_per_s": -0.15, "Vzz_1e21_V_per_m2": 1.83, "asymmetry": 0.03, "Vzz_axis": "along c (towards a neighbouring Cu)", "contact_hyperfine_field_T": null}}, "mean_isomer_shift_mm_per_s": 1.8}, "structure": {"origin_choice": 2, "cell": {"a": 4.487, "c": 10.491}, "sites": [["Ce", "2c", 0.25, 0.25, 0.2391], ["Cu", "2a", 0.75, 0.25, 0], ["Cu", "2c", 0.25, 0.25, 0.6335], ["Sn", "2b", 0.75, 0.25, 0.5], ["Sn", "2c", 0.25, 0.25, 0.8744]], "relaxed_in": "r²SCAN", "starting_structure": "a calculated one from the Materials Project"}, "ground_state": {"method": "r²SCAN", "program": "dft", "energy_above_hull_meV_per_atom": 0, "magnetic_order": "antiferromagnetic"}, "notes_on_the_results": {"notes": ["At Sn1 the calculation gives a contact hyperfine field of zero.", "At Sn2 the calculation gives a contact hyperfine field of size 0.6 T.", "By Löwdin's projections in the DFT code, Sn1's valence shell holds 1.46 s and 2.98 p electrons, of which the p orbital along the axis of Vzz holds 1.18 electrons, and the two across it 0.90 each on average; Sn2's valence shell holds 1.43 s and 3.33 p electrons, of which the p orbital along the axis of Vzz holds 1.10 electrons, and the two across it 1.11 each on average. These counts move charge from anions to cations, so they compare only between sites with like neighbours, and to about 0.03 electron. In our tests such counts followed large changes of a gradient, but not always those of about 10%. In a few test crystals an s electron was worth about +3.6 mm/s of shift, and a p electron −0.4.", "The remaining notes are on the crystal's structure and ground state.", "Learned potentials relaxed some other structures of this formula and put them higher, and DFT didn't calculate them, so one may still be lower."]}, "run_times": {"this_property": ["r²SCAN single point with electric field gradients (20 atoms, 432 k-points, spin-polarised): 11 min on 16 vCPUs (Intel Xeon).", "r²SCAN single point with electric field gradients on a coarser k-mesh as a check (20 atoms, 216 k-points, spin-polarised): 6.1 min on 4 vCPUs (Intel Xeon).", "r²SCAN single point (20 atoms, 216 k-points, spin-polarised): 2.2 min on 16 vCPUs (AMD EPYC).", "Together these used 3.9 vCPU-hours."]}}